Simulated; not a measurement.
{"formula": "Ag4Te3Se2", "space_group": "C2/m", "property": "electric field gradients and quadrupole couplings", "method": {"name": "r²SCAN+rVV10", "program": "dft", "known_error": "In our tests on 74 crystals, 83 quadrupole couplings of various elements lay typically 10% from the measured ones, and within 25% four times in five, though small ones can be far off."}, "notes": ["The gradients are for atoms at rest. Vzz is the tensor's principal value of largest size. A site's number counts its element's sites in the structure's order.", "Spin–orbit coupling is left out, which can move the gradients at and beside Te. In our tests it moved some heavy elements' by next to nothing, and Bi's in Bi₂Se₃ by over half."], "caution": "Some of these results are doubtful; see the notes after them.", "values": {"sites": {"Ag1": {"Vzz_1e21_V_per_m2": -7.74, "asymmetry": 0.23, "Vzz_axis": "along its bonds to Se and Te"}, "Ag2": {"Vzz_1e21_V_per_m2": 4.57, "asymmetry": 0.68, "Vzz_axis": "at 80° to its shortest bond (to Te)"}, "Te1": {"Vzz_1e21_V_per_m2": -48.2, "asymmetry": 0.11}, "Te2": {"Vzz_1e21_V_per_m2": 54.7, "asymmetry": 0.19}, "Se": {"Vzz_1e21_V_per_m2": 29.9, "asymmetry": 0.04}}}, "structure": {"cell": {"a": 10.527, "b": 4.4, "c": 11.207, "beta": 112.79}, "sites": [["Ag", "4i", 0.0954, 0, 0.4328], ["Ag", "4i", 0.6311, 0, 0.9273], ["Te", "2a", 0, 0, 0], ["Te", "4i", 0.1457, 0, 0.7738], ["Se", "4i", 0.3073, 0, 0.6498]], "relaxed_in": "r²SCAN+rVV10", "starting_structure": "a calculated one from the Alexandria database"}, "ground_state": {"method": "r²SCAN+rVV10", "program": "dft", "energy_above_hull_meV_per_atom": 137, "magnetic_order": "none"}, "notes_on_the_results": {"notes": ["By Löwdin's projections, Ag1's d orbitals hold 9.81 electrons, and dxy + dx²−y² − (dxz + dyz)/2 − dz² is +0.10, with z along the axis of Vzz; Ag2's d orbitals hold 9.84 electrons, and dxy + dx²−y² − (dxz + dyz)/2 − dz² is −0.07, with z along the axis of Vzz. These counts move charge from anions to cations, so they compare only between sites with like neighbours, and to about 0.03 electron. A positive imbalance makes Vzz more positive, but uneven p orbitals, which aren't counted, often outweigh it.", "At Te1, Te2 and Se, a coarser mesh of k-points may change the gradient by up to a quarter, or by 0.04 × 10²¹ V/m² where it is small.", "The remaining notes are on the crystal's structure and ground state.", "The crystal's relaxation moved far from the starting structure."]}, "run_times": {"this_property": ["r²SCAN+rVV10 single point with electric field gradients, 2 runs (9 atoms): 23 s (864 k-points) and 40 s (1,920 k-points) on 16 vCPUs (AMD EPYC).", "r²SCAN+rVV10 single point (9 atoms, 384 k-points): 18 s on 16 vCPUs (AMD EPYC).", "Together these used 22 vCPU-minutes."]}}